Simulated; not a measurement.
{"formula": "In4Ti3Br12", "space_group": "Cm", "property": "lattice thermal conductivity", "of": {"temperature_K": 600}, "method": {"name": "the phonons' Boltzmann equation by relaxation times, with three-phonon and isotope scattering but none by spins, and wave-like tunnelling between branches, on forces from r²SCAN+U+rVV10", "program": "The DFT code and phono3py 4.13, with our own scripts for the force constants", "known_error": "In our tests near 300 K, some in PBEsol, crystals that were too anharmonic for this method or had imaginary modes came out at 0.3 to 4 times the measured value."}, "notes": ["The crystal is taken as perfectly ordered, and any mixing of its elements on one kind of site, as in a solid solution, would usually lower the conductivity, and greatly if their masses differ widely.", "The forces are those of the antiferromagnetic state that was calculated, at 0 K. Heat that the spins carry is left out, and so is their scattering of phonons. That scattering would lower the lattice's part, above all where the spins are disordered. In our test at 300 K, MnF₂, MnO and MnTe, and NiO and Fe₂O₃ with a U, came out at 0.7 to 1.4 times their measured conductivities, but Cr₂O₃ at 3.4 times.", "An element's sites are numbered in the order in which the structure lists them.", "Wavevectors q are in the reciprocal axes of the conventional cell.", "The remaining notes are on the crystal's structure and ground state.", "In our tests on five chlorides and bromides, the gap in r²SCAN with a U was up to 1.5 eV too narrow.", "r²SCAN+U+rVV10 can choose the wrong magnetic order, or give one to a crystal that really has none.", "With a U, an order of the d orbitals can distort a crystal far more than it really does."], "caution": "Some of these results are doubtful; see the notes after them.", "values": {"conductivity_W_per_m_K": null}, "structure": {"cell": {"a": 12.755, "b": 7.373, "c": 13.015, "beta": 107.67}, "sites": [["In", "2a", 0, 0, 0], ["In", "2a", 0.1678, 0, 0.592], ["In", "2a", 0.3661, 0, 0.2168], ["In", "2a", 0.5978, 0, 0.8242], ["Ti", "2a", 0.6683, 0, 0.1543], ["Ti", "2a", 0.7545, 0, 0.4025], ["Ti", "2a", 0.8483, 0, 0.6638], ["Br", "2a", 0.0516, 0, 0.7786], ["Br", "2a", 0.4691, 0, 0.0314], ["Br", "2a", 0.6409, 0, 0.5419], ["Br", "2a", 0.8754, 0, 0.2713], ["Br", "4b", 0.128, 0.2511, 0.2809], ["Br", "4b", 0.2121, 0.2516, 0.0292], ["Br", "4b", 0.3056, 0.252, 0.7807], ["Br", "4b", 0.3851, 0.2557, 0.5334]], "relaxed_in": "r²SCAN+U+rVV10 (U = 1.4 eV on Ti)", "starting_structure": "a calculated one from the Materials Cloud three-dimensional crystals database, as copied in the data set Massive Atomic Diversity"}, "ground_state": {"method": "r²SCAN+U+rVV10", "program": "dft", "energy_above_hull_meV_per_atom": 3, "magnetic_order": "antiferromagnetic", "kind_of_order_is_decided_in_this_method": false}, "notes_on_the_results": {"notes": ["Those differ slightly, which adds to the error of any difference between the runs, and can by itself fail a check.", "The conductivity isn't settled, since the fitted force constants give imaginary phonons, among them one of 8i cm⁻¹ at q = (0, 0, 1/2) (in the Brillouin zone of Cm), moving the atoms mostly along a, with 57% of its kinetic energy on Br (15% on Br7 and 14% on Br6) and 37% on In (12% on In3 and 10% on In1), which may be the fit's error or a real instability.", "With the imaginary modes simply left out, phono3py gives 0.21 W/(m K) at 600 K, as a mean over directions, with principal values from 0.17 to 0.28. That is by relaxation times and tunnelling, and without four-phonon scattering. It may be far off, and counts as no value. In our test in DFT, five real crystals with modes of up to 110i cm⁻¹ came out at 0.3 to 1.9 times their measured conductivities.", "Its harmonic spectrum, by frozen waves, leaves it unsettled whether any mode is imaginary. The lowest came out at 6i cm⁻¹ at Γ.", "The remaining notes are on the crystal's structure and ground state.", "The crystal's relaxation began in space group R-3m with 19 atoms in the primitive cell, and didn't keep that symmetry.", "The magnetic order is undecided, since the lowest states are too close to rank with confidence.", "The gap depends on the order: in r²SCAN+U+rVV10 and on the same k-points, another state, with a net moment of 2.0 μB per formula unit, has a gap that is 0.12 eV narrower."]}, "run_times": {"this_property": ["Drawing of randomly displaced supercells: 4 s on 4 vCPUs (AMD EPYC).", "r²SCAN+U+rVV10 single point, with its SCF unconverged (190 atoms, 1 k-point, spin-polarised): 55 min on 16 vCPUs (AMD EPYC).", "r²SCAN+U+rVV10 single point, with its SCF unconverged, 6 runs (spin-polarised): from 24 min (114 atoms, 4 k-points) to 3.0 h (190 atoms, 4 k-points) on 32 vCPUs, summing to 6.6 h.", "r²SCAN+U+rVV10 single point, 5 runs (spin-polarised): from 63 min (190 atoms, 1 k-point) to 5.8 h (190 atoms, 2 k-points) on 32 vCPUs, summing to 13 h.", "r²SCAN+U+rVV10 single point, 58 runs (spin-polarised): from 4.0 min (114 atoms, 4 k-points) to 42 min (190 atoms, 4 k-points) on 16 vCPUs, summing to 13 h.", "r²SCAN+U+rVV10 single point, 9 runs (190 atoms, spin-polarised): from 7.4 min (2 k-points) to 25 min (4 k-points) on 32 vCPUs (AMD EPYC), summing to 2.6 h.", "r²SCAN+U+rVV10 single point, out of memory, 2 runs (190 atoms, spin-polarised): 25 s (4 k-points) and 6.5 min (2×2×2 k-mesh) on 32 vCPUs.", "PBEsol+U single point, 4 runs (38 atoms, 12 k-points, spin-polarised): 24 to 55 s each on 16 vCPUs (AMD EPYC), summing to 2.9 min.", "PBEsol+U search for the lowest filling of the orbitals, 2 runs (38 atoms, 2 k-points, spin-polarised, light settings): 12 to 13 min each on 4 vCPUs (AMD EPYC).", "PBEsol+U relaxation, 3 runs (38 atoms, spin-polarised): from 35 s (12 k-points, 2 steps) to 3.9 min (12 k-points, 14 steps) on 16 vCPUs (AMD EPYC), summing to 6.9 min.", "PBEsol+U single point with band energies, 3 runs (38 atoms, 36 k-points, spin-polarised): from 85 s (bands at 17 k-points) to 3.8 min (bands at 78 k-points) on 16 vCPUs (AMD EPYC), summing to 7.9 min.", "PBEsol+U DFPT permittivity and Born charges with their ground state (38 atoms, 18 k-points, 32-point k-mesh for the field's response in a reduced basis, spin-polarised): 16 min on 32 vCPUs (AMD EPYC).", "phono3py, harmonic phonons, after a fit of force constants to given forces (19 atoms, 350 q-points): 11 min on 16 vCPUs (AMD EPYC).", "phono3py, phonon Boltzmann transport by relaxation times with three-phonon scattering, after a fit of force constants to given forces (19 atoms, 350 q-points): 9.4 min on 16 vCPUs (AMD EPYC).", "Together these used 965 vCPU-hours."]}}